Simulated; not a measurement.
{"material": "MoSSe on ZrS₂", "family": "stacked monolayers of transition-metal dichalcogenides", "design": {"first": "ZrS2", "second": "MoSSe"}, "what": "The band offsets of one monolayer on another. The barrier for an electron is the second sheet's conduction edge less the first's, and for a hole the first's valence edge less the second's. Where a sheet's two faces are of different elements, the one named last faces the other sheet. A polar sheet's free structure may be given either way up. No sheet's stability was tested. Structures are Cartesian, in Å.", "method": "Each free sheet is relaxed in r²SCAN+rVV10 within its structure type, after a rough relaxation in PBEsol. Its band edges against the vacuum are HSE06's, with r²SCAN's shift by spin–orbit coupling. A slightly strained common cell, relaxed in r²SCAN+rVV10, adds the dipole that joining makes. It stands for a twisted or incommensurate stack, on which the spacing and binding depend. The sheets' mixing of states and screening of each other are left out, as are excitons, and an alloy is one ordered cell. All is in VASP, without spin polarisation.", "check_against_measurements": {"summary": "Five measured barriers for electrons, all between dichalcogenides of Mo, W or Pt, were missed by 0.07 eV on average, and the difference between two that share a sheet by 0.13 eV, against 0.29 for predicting no change. Three are differences of excitons' energies that neglect their binding, so are probably too small (Baranowski 2017, Catanzaro 2023, Zhao 2024), one is converted from a valence offset (Li 2021, with Goryca 2019's gaps), and the only one from tunnelling spectra was missed by 0.26 eV (Zhang 2025). No polar sheet, no sheet of Zr, Hf or Pd, and no gap or binding energy was checked.", "properties": {"barrier for electrons": {"bar": "missed, with only five measured junctions and four independent changes, where it asks for six of each (their error in a change was 0.13 eV, against 0.29 for predicting none)", "least_change_taken_as_resolved": "0.3 eV"}}, "failed": {"barrier for holes": "an error in a change of 1.12 eV, against a bar of 0.35 and 1.07 for predicting no change, mostly through three doubtful measurements among nine"}}, "first": {"name": "ZrS2", "formula": "ZrS2", "structure_type": "octahedra, like CdI₂", "edges_against_the_facing_vacuum_eV": {"r2SCAN": {"valence": -6.782, "conduction": -5.244}, "HSE06": {"valence": -7.099, "conduction": -5.074}, "HSE06_with_spin_orbit_shift": {"valence": -7.056, "conduction": -5.076}}, "edges_in_this_cell's_zone": ["Γ", "M"], "gap_eV": 1.981, "least_direct_gap_eV": 2.562, "vacuum_rise_from_far_to_facing_side_eV": -0.0, "before_relaxing": {"symbols": ["S", "Zr", "S"], "cell": [[3.6751, 0.0, 0.0], [-1.83755, 3.18273, 0.0], [0.0, 0.0, 16.900193]], "positions": [[-0.0, 2.12182, 7.0], [0.0, 0.0, 8.450097], [1.83755, 1.06091, 9.900193]]}, "relaxed": {"symbols": ["S", "Zr", "S"], "cell": [[3.678316, 0.0, 0.0], [-1.839158, 3.185515, 0.0], [0.0, 0.0, 16.88292]], "positions": [[-0.0, 2.123677, 7.0], [-0.0, 0.0, 8.44146], [1.839158, 1.061838, 9.88292]]}}, "second": {"name": "MoSSe", "formula": "MoSeS", "structure_type": "trigonal prisms, like MoS₂", "edges_against_the_facing_vacuum_eV": {"r2SCAN": {"valence": -5.475, "conduction": -3.816}, "HSE06": {"valence": -5.696, "conduction": -3.662}, "HSE06_with_spin_orbit_shift": {"valence": -5.606, "conduction": -3.668}}, "edges_in_this_cell's_zone": ["K", "K"], "gap_eV": 1.938, "least_direct_gap_eV": 1.938, "vacuum_rise_from_far_to_facing_side_eV": -0.748, "before_relaxing": {"symbols": ["S", "Mo", "Se"], "cell": [[3.1571, 0.0, 0.0], [-1.57855, 2.734129, 0.0], [0.0, 0.0, 17.374148]], "positions": [[-0.0, 1.822753, 7.0], [0.0, 0.0, 8.576602], [-0.0, 1.822753, 10.374148]]}, "relaxed": {"symbols": ["S", "Mo", "Se"], "cell": [[3.239897, 0.0, 0.0], [-1.619949, 2.805833, 0.0], [0.0, 0.0, 17.215508]], "positions": [[-0.0, 1.870555, 7.0], [-0.0, 0.0, 8.522285], [-0.0, 1.870555, 10.215508]]}}, "alignment": "type II, with electrons in ZrS₂ and holes in MoSSe, 0.61 eV apart", "barriers_from_first_into_second_eV": {"electron": 1.327, "hole": -1.369}, "stack": {"principal_strains": [[0.0086, 0.0086], [-0.0084, -0.0084]], "spacing_A": 3.416, "rigid_binding_meV_per_A2": 15.69, "rise_of_second_sheet_by_the_dipole_eV": -0.081, "before_relaxing": {"symbols": ["S", "Zr", "S", "S", "Zr", "S", "S", "Zr", "S", "S", "Mo", "Se", "S", "Mo", "Se", "S", "Mo", "Se", "S", "Mo", "Se"], "cell": [[6.425642, 0.0, 0.0], [-3.212821, 5.564769, 0.0], [0.0, 0.0, 23.437428]], "positions": [[2.141881, 3.709846, 7.0], [0.0, 3.709846, 8.44146], [1.07094, 1.854923, 9.88292], [2.141881, 0.0, 7.0], [0.0, 0.0, 8.44146], [-2.141881, 3.709846, 9.88292], [-1.07094, 1.854923, 7.0], [3.212821, 1.854923, 8.44146], [4.283761, -0.0, 9.88292], [0.31, 2.024923, 16.437428], [-1.29641, 2.952385, 14.915143], [0.31, 2.024923, 13.22192], [3.522821, 2.024923, 16.437428], [1.916411, 2.952385, 14.915143], [3.522821, 2.024923, 13.22192], [-1.296411, 4.807308, 16.437428], [0.31, 0.17, 14.915143], [-1.296411, 4.807308, 13.22192], [1.91641, 4.807308, 16.437428], [3.522821, 0.17, 14.915143], [1.91641, 4.807308, 13.22192]]}, "relaxed": {"symbols": ["S", "Zr", "S", "S", "Zr", "S", "S", "Zr", "S", "S", "Mo", "Se", "S", "Mo", "Se", "S", "Mo", "Se", "S", "Mo", "Se"], "cell": [[6.425642, 0.0, 0.0], [-3.212821, 5.564769, 0.0], [0.0, 0.0, 23.508269]], "positions": [[2.141815, 3.71053, 7.000595], [-0.000281, 3.710133, 8.42703], [1.074427, 1.853623, 9.852494], [2.141726, -0.001212, 7.0], [0.000211, -0.000328, 8.427692], [4.283105, 3.709354, 9.859112], [-1.071034, 1.854858, 7.000811], [3.212632, 1.854478, 8.426108], [4.280453, 0.001307, 9.857462], [0.309203, 2.025313, 16.508269], [-1.298588, 2.953974, 14.976009], [0.30531, 2.026347, 13.277525], [3.522934, 2.024848, 16.50767], [1.916421, 2.951073, 14.976454], [3.522337, 2.023716, 13.268484], [-1.295778, 4.808196, 16.507702], [0.310515, 0.169813, 14.976412], [-1.293445, 4.810746, 13.270426], [1.916987, 4.807041, 16.50779], [3.524324, 0.170171, 14.975226], [1.919295, 4.804022, 13.273261]]}}, "run_times": ["r²SCAN+rVV10 relaxation of a free sheet in VASP, on 9×9 k-points (3 atoms): 298 s on 16 vCPUs (Intel Xeon).", "r²SCAN and HSE06 bands of a free sheet in VASP, on 12×12 k-points (3 atoms): 104 s on 16 vCPUs (Intel Xeon).", "r²SCAN bands of a free sheet with spin–orbit coupling in VASP, on 24×24 k-points (3 atoms): 201 s on 16 vCPUs (AMD EPYC).", "r²SCAN+rVV10 relaxation of a free sheet in VASP, on 10×10 k-points (3 atoms): 259 s on 16 vCPUs (AMD EPYC).", "r²SCAN and HSE06 bands of a free sheet in VASP, on 18×18 k-points (3 atoms): 279 s on 16 vCPUs (Intel Xeon).", "r²SCAN bands of a free sheet with spin–orbit coupling in VASP, on 36×36 k-points (3 atoms): 435 s on 16 vCPUs (Intel Xeon).", "r²SCAN+rVV10 search for the stack's spacing in VASP, on 4×4 k-points (21 atoms): 404 s on 16 vCPUs (AMD EPYC).", "r²SCAN+rVV10 relaxation of the stack in VASP, on 4×4 k-points (21 atoms): 481 s on 16 vCPUs (AMD EPYC).", "r²SCAN+rVV10 energy and dipole of the stack in VASP, on 4×4 k-points (21 atoms): 183 s on 16 vCPUs (AMD EPYC).", "r²SCAN+rVV10 energy and dipole of the stack's lower sheet in VASP, on 4×4 k-points (9 atoms): 132 s on 16 vCPUs (AMD EPYC).", "r²SCAN+rVV10 energy and dipole of the stack's upper sheet in VASP, on 4×4 k-points (12 atoms): 152 s on 16 vCPUs (AMD EPYC)."]}